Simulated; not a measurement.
{"property": "adsorption energy", "adsorbate": "TaF5", "adsorbate_name": "tantalum pentafluoride", "adsorbate_formula": "F5Ta", "surface": "bare cubic TaN(100), distorted", "series": ["Adsorption of compounds of Ta on bare cubic TaN(100), distorted, changing the ligands"], "definition": "The energy of the slab with one adsorbate, less those of the relaxed clean slab and the free adsorbate, so that a negative one means binding. It has no zero-point, thermal or spin–orbit term.", "method": "Plane-wave PAW DFT, with a dipole correction and Gaussian smearing of 0.2 eV, extrapolated to none. r²SCAN+rVV10 relaxed the slabs at a cutoff of 570 eV with a Γ-centred 3×3 mesh. rev-vdW-DF2 and vdW-DF2 each relaxed the lowest structure and its references again, with no search of its own (so a looser form may be lower in it) and with the slab scaled to its own lattice, at 510 eV (570 for vdW-DF2). The free adsorbate is in a box, at Γ with 0.01 eV of smearing. The DFT code's cutoffs are the middle of a smooth edge, and its single points have its search for lower electronic states. The slab's runs have no spin.", "slab": "The slab was cut from the bulk crystal, with 3 atomic layers. The lowest is held at the bulk's places. The best arrangements from annealing with the learned potential PET-MAD-S were at most 0.01 eV lower in DFT. Its cell has 48 Ta and 48 N, and one adsorbate on one side, which is 0.65 per nm².", "search": "The learned potential PET-MAD with D3 and another learned potential proposed poses from 208 starts and 48 further moves. DFT took a few steps in 7 trials, and went on to relax 3. The search was for the whole molecule, and didn't look for its reactions, whose products may lie much lower. Starts were put in contact, so a barrier may lie between the gas and a structure here.", "known_errors": "Against 5 measured energies of small molecules on RuO₂, IrO₂ and TiN, r²SCAN+rVV10 failed our check. It missed them by 0.47 eV on average (41% of their mean), mostly binding too strongly. The other methods' errors in the energies were 31% in rev-vdW-DF2, 17% in vdW-DF2 and 36% in RPBE. None of those adsorbates had F or Ta. Against the RPA on its own structures, on Cu, Ru, Mo and TiN, r²SCAN+rVV10 bound molecules more strongly by 0.42 eV on average (44%, in 38 cases), and atoms and radicals by 0.45 eV (12%, in 17). rev-vdW-DF2 did so by 21% and 13%. In 70 random cases, two searches that were at least as thorough as this one differed by over 0.05 eV in five (by up to 1.2 eV, or about 50%), and in a sixth only one of them found a minimum with the molecule whole. So a lower structure is missed in a few per cent or more. In 25 cases, 1.3 to 2 times the area moved the energy by 0.02 eV on average (1%), and 0.19 at most. On ten metallic faces two more held layers moved CO's and O's energies by 0.06 eV on average (2%), and by 0.13 at most. ", "notes": ["Real cubic TaN has vacancies. This perfect, thin slab distorts, which lifts one top N in four and lowers the energy by about 0.17 eV for each top Ta. That pattern is this cell's, not a measured one, and an adsorbate can change it.", "The energies count from a single molecule, but its vapour can be largely dimers or larger clusters, from which it would bind less strongly.", "The energies here count from a higher, metastable form."], "doubts": ["Some of these results are doubtful; see the notes after them."], "adsorption_energy_eV": {"r²SCAN+rVV10": -4.12, "rev-vdW-DF2": -3.4, "vdW-DF2": -2.91}, "agreement": "The 3 functionals agree on the sign. They span 1.21 eV, or 29% of r²SCAN+rVV10's value.", "log10_of_the_desorption_rate_per_s": {"about": "Only an estimate, which takes the binding energy for the barrier. Its prefactor of 1e16 per second is assumed, and could be off by two or three powers of ten. Each 0.1 eV of error in the energy is about another, and r²SCAN+rVV10 mostly binds too strongly, so the true rate is probably higher, and may lie outside the range. A reaction may come first.", "150 °C": {"r²SCAN+rVV10": -33, "range_over_the_functionals": [-33, -19]}, "300 °C": {"r²SCAN+rVV10": -20, "range_over_the_functionals": [-20, -10]}}, "in_r²SCAN+rVV10": {"geometry": {"about": "A bond here is a distance within 0.4 Å of the sum of two covalent radii, or 0.3 Å with H.", "binding": "Its Ta is bonded to 1 N of the surface; 4 of its F are each bonded to 1 Ta of the surface.", "bonds_to_the_surface": {"adsorbate Ta (which had bonds to 5 F) to surface N (which had bonds to 5 Ta)": {"ang": [2.1], "bond_index_ICOBI": [0.56]}, "adsorbate F (which had bonds to 1 Ta) to surface Ta (which had 5 N among its neighbours)": {"ang": [2.14, 2.14, 2.16, 2.16], "bond_index_ICOBI": [0.34, 0.34, 0.31, 0.31]}}, "height_of_its_lowest_F_over_the_outermost_N_ang": 1.83, "its_most_changed_bonds_free_and_adsorbed_ang": {"Ta–F": [[1.842, 2.058], [1.842, 2.033], [1.877, 2.056], [1.877, 2.032]]}, "largest_move_in_the_slab_but_for_H_ang": {"N": 0.44}, "shortest_distance_to_its_periodic_images_ang": 9.47}, "parts_of_the_energy_eV": {"straining_the_slab": 0.98, "straining_the_adsorbate": 2.97, "joining_the_two_in_those_shapes": -8.07}, "rVV10's_term_within_the_whole_eV": -0.56, "bader_charges_e": {"net_on_the_adsorbate's_atoms": -1.09, "at_its_closest_bonds_before_and_after": {"adsorbate Ta (which had bonds to 5 F)": [3.2, 2.54], "surface N (which had bonds to 5 Ta)": [-1.76, -1.84], "adsorbate F (which had bonds to 1 Ta)": [-0.63, -0.73], "surface Ta (which had 5 N among its neighbours)": [1.81, 1.87]}}, "dipole_of_the_free_adsorbate_debye": 0.01, "work_function_clean_and_covered_eV": [3.35, 4.26], "d_band_centre_of_the_clean_site_from_the_fermi_level_eV": {"Ta": 0.54}, "vibrations": {"about": "Harmonic and unscaled. The slab is fixed but for atoms bonded to the adsorbate (unless 6.5 or more times as heavy as their partner), so some modes are partly the slab's. The zero-point change is with all of it fixed. The adsorbed list has only modes with over 12% of their kinetic energy on the adsorbate, so it may lack the Ta–N stretching against the surface, in which mostly the slab's lighter atom moves. Modes against the surface are rough, and those under 100 cm⁻¹ aren't listed.", "free_per_cm": [738, 713, 711, 660, 649, 280, 279, 237, 204, 203, 104, 102], "adsorbed_per_cm": [620, 490, 487, 438, 433, 373, 344, 332, 328, 220, 185, 184, 154, 147, 140, 137], "change_of_zero_point_energy_on_adsorption_eV": 0.02}, "other_relaxed_structures": [{"binding": "Its Ta is bonded to 1 N of the surface; 4 of its F are each bonded to 1 Ta of the surface.", "closest_bonds": ["adsorbate Ta (which had bonds to 5 F) to surface N (which had bonds to 5 Ta), 2.10 Å", "adsorbate F (which had bonds to 1 Ta) to surface Ta (which had 5 N among its neighbours), 2.15 Å"], "energy_from_the_same_zero_eV": -4.02}, {"binding": "Its Ta is bonded to 1 N and 1 Ta of the surface; 3 of its F are each bonded to 1 Ta of the surface.", "closest_bonds": ["adsorbate Ta (which had bonds to 5 F) to surface Ta (which had 5 N among its neighbours), 2.90 Å", "adsorbate F (which had bonds to 1 Ta) to surface Ta (which had 5 N among its neighbours), 2.06 Å"], "energy_from_the_same_zero_eV": -3.64}], "structure": {"about": "In Å, from the slab's nearest atom, with z along the outward normal.", "cell_ang": [[12.409, 0.0, 0.0], [0.0, 12.409, 0.0], [0.0, 0.0, 26.0]], "adsorbate": ["Ta 0.41 0.01 2.06", "F 0.36 0.01 3.97", "F 1.80 -1.47 2.18", "F -1.10 -1.40 2.04", "F -1.10 1.41 2.04", "F 1.81 1.47 2.18"], "nearest_atoms_of_the_slab": ["N 0.00 0.00 0.00", "Ta 1.76 1.43 0.04", "Ta 1.76 -1.43 0.04", "Ta -1.38 1.70 -0.08", "Ta -1.38 -1.70 -0.08", "N 0.28 3.12 0.18", "N 0.28 -3.12 0.18", "N -2.93 0.00 0.03", "N 3.44 0.00 0.02", "N 3.36 3.11 0.04", "N 3.35 -3.11 0.04", "N -2.89 3.18 0.16", "N -2.89 -3.18 0.16"]}}, "as_the_other_functionals_relaxed_it": {"rev-vdW-DF2": {"lattice_longer_by_percent": 0.4, "bond_from_its_Ta_to_N_ang": 2.11}, "vdW-DF2": {"lattice_longer_by_percent": 2.9, "bond_from_its_Ta_to_N_ang": 2.13}}, "orbital_levels_from_the_vacuum_eV": {"about": "An empty level within 1.2 eV of the vacuum is left out.", "r²SCAN+rVV10": {"free_adsorbate": {"highest_filled": -10.66, "lowest_empty": -3.19}}}, "notes_on_the_results": {"doubts": ["An atom of the slab more than 5 Å from the adsorbate moved by 0.4 Å, so the value may depend on the size of the cell."]}, "runs_below": "They are those on the slab with its adsorbate, and any that ran out of memory. The references' had like inputs, and are left out with their warnings. The first steps were stopped after six on purpose, which the DFT code can call a failure.", "run_times": ["run in the DFT code that needed more memory, 13 runs: 126 to 457 s each on 8 vCPUs (AMD EPYC, Intel Xeon).", "relaxations with a learned potential, and not DFT (102 atoms): 20 s on one shared H100.", "search for poses with the learned potential PET-MAD-S 1.6.0 and D3 (102 atoms): 783 s on 16 vCPUs (Intel Xeon).", "r²SCAN+rVV10 first steps from several poses in the DFT code, 2 runs (102 atoms): 3,900 to 4,542 s each on 16 vCPUs (Intel Xeon).", "r²SCAN+rVV10 relaxation, 3 runs (102 atoms): 470 to 919 s each on 16 vCPUs (AMD EPYC, Intel Xeon).", "r²SCAN+rVV10 forces at displaced structures, for vibrations, in the DFT code (102 atoms): 7,745 s on 16 vCPUs (AMD EPYC).", "r²SCAN+rVV10 single point, 3 runs (102 atoms): 468 to 2,299 s each on 16 vCPUs (AMD EPYC, Intel Xeon).", "rev-vdW-DF2 relaxation (102 atoms): 697 s on 16 vCPUs (Intel Xeon).", "rev-vdW-DF2 single point (102 atoms): 153 s on 16 vCPUs (Intel Xeon).", "vdW-DF2 relaxation (102 atoms): 555 s on 16 vCPUs (AMD EPYC).", "vdW-DF2 single point (102 atoms): 256 s on 16 vCPUs (Intel Xeon)."]}